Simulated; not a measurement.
{"formula": "Cs2Mo7O22", "space_group": "C2/c", "property": "refractive index and optical absorption", "method": {"name": "r²SCAN by independent particles, moved to HSE06's gap, without excitons, local fields, phonons or spin–orbit coupling", "program": "dft", "known_error": "In our tests on 54 crystals with direct gaps over 1.2 eV, it missed the refractive index measured below the gap by 3% on average, while Abbe numbers were about a quarter too high, and absorption near the edge was often only half the measured."}, "notes": ["The onsets share the error of HSE06's gap. In our tests on 35 oxides of early transition metals to which it gave over 4 eV, HSE06's gap was always wider than the measured one, mostly an edge of absorption, by 1.0 eV on average.", "The remaining notes are on the crystal's structure and ground state.", "In a wide-gap oxide of Ti, V, Nb, Ta, Mo or W, the gap in r²SCAN is typically 0 to 15% below the measured edge of absorption, by our tests."], "values": {"refractive_index_at_long_wavelengths": 2.07, "electronic_permittivity": 4.27, "refractive_index_at_589_nm": 2.13, "refractive_index_at_589_nm_by_polarisation": {"along b": 2.11, "along a": 2.11, "perpendicular to the ab plane": 2.18}, "birefringence_at_long_wavelengths": 0.071, "birefringence_at_589_nm": 0.076, "abbe_number": 23, "onset_of_direct_absorption_at_1_per_μm_eV": 4.4, "onset_above_band_gap_eV": 0.24, "onset_of_direct_absorption_at_10_per_μm_eV": 4.84, "direct_absorption_at_589_nm_per_μm": 0, "efficiency_of_an_ideal_solar_cell_0.5_μm_thick_by_direct_absorption_percent": 0.0}, "structure": {"cell": {"a": 22.063, "b": 5.505, "c": 19.591, "beta": 124.51}, "sites": [["Cs", "8f", 0.1507, 0.1629, 0.1742], ["Mo", "4e", 0, 0.1237, 0.25], ["Mo", "8f", 0.0387, 0.2441, 0.9056], ["Mo", "8f", 0.1627, 0.357, 0.8618], ["Mo", "8f", 0.1906, 0.3142, 0.5268], ["O", "8f", 0.0153, 0.0194, 0.1677], ["O", "8f", 0.0216, 0.4751, 0.6423], ["O", "8f", 0.0374, 0.1938, 0.9904], ["O", "8f", 0.0759, 0.198, 0.8204], ["O", "8f", 0.0754, 0.3129, 0.3035], ["O", "8f", 0.1303, 0.0811, 0.4742], ["O", "8f", 0.1329, 0.4208, 0.9563], ["O", "8f", 0.1733, 0.394, 0.7827], ["O", "8f", 0.1913, 0.3439, 0.6141], ["O", "8f", 0.219, 0.3608, 0.4325], ["O", "8f", 0.226, 0.1301, 0.9194]], "relaxed_in": "r²SCAN", "starting_structure": "a measured one from the Crystallography Open Database"}, "ground_state": {"method": "r²SCAN", "program": "dft", "energy_above_hull_meV_per_atom": 4, "magnetic_order": "none"}, "notes_on_the_results": {"notes": ["Every transition is moved up by 1.03 eV, which makes the least direct gap 4.16 eV, as in HSE06. That is also its band gap, to within 0.02 eV.", "The transition across r²SCAN's least direct gap, at Γ, is forbidden or nearly so: its Kane energy 2|p|²/m is under 0.01 eV. The first transition at that point whose mean Kane energy is 1 eV or more lies 0.94 eV higher.", "Some polarisation reaches 1 per μm at 4.34 eV, and at 4.52 eV all of them do, a spread of 0.18 eV. The first polarisation lies at 12° from a and the last at 24° from c, 89° apart.", "Up to 11 eV, the mean ε₂, smoothed by 0.1 eV, has peaks of 8.0 at 5.8 eV and 5.1 at 9.3 eV."]}, "run_times": {"this_property": ["HSE06 single point with band energies (62 atoms, 5 k-points, bands at 7 k-points): 49 s on 32 vCPUs (Intel Xeon).", "r²SCAN single point with independent-particle optics (62 atoms, 20 k-points, 10-point k-mesh for the optics, 518 bands, k·p interpolation between the k-points): 2.1 min on 16 vCPUs (Intel Xeon).", "r²SCAN single point with independent-particle optics (62 atoms, 20 k-points, 1 k-point for the optics, 171 empty bands): 98 s on 16 vCPUs (Intel Xeon).", "Together these used 86 vCPU-minutes."]}}